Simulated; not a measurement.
{"material": "amorphous Hf₄₆Ti₃₇Zr₁₇ oxide", "family": "amorphous high-κ oxides", "design": {"base": "Hf", "second": "Zr", "second_percent": 17, "third": "Ti", "third_percent": 37, "fourth": null, "fourth_percent": 0, "nitrogen": 0}, "nominal_atomic_percent": {"Hf": 15.33, "O": 66.67, "Ti": 12.33, "Zr": 5.67}, "method": "One cell of this glass, which learned potentials quenched from the melt and DFT then relaxed. One cell's values scatter about the glass's. Springs kept the hot anions from pairing. So fast a quench leaves more disorder than a real glass has, and the composition may really crystallise or unmix. VASP then calculated the cells in r²SCAN+rVV10 at one k-point, without spin. A cell counts as relaxed if no force is over 0.15 eV/Å. A learned potential proposes how the ions follow a strain or a field, and directions in which it slides are pinned. That can leave one cell's modulus a fifth too high. The moduli are Voigt's averages, an upper bound. Neighbours are counted within 1.32 times the cation's usual distance to its three nearest anions, and their means are over the cations. The mean bond length averages each kind of bond's median. The formation energy is from the elements' crystals and molecules, whose runs had their own cutoff and k-meshes, with no correction. The electrons' responses are plain r²SCAN's. The spectrum is of independent electrons on a finer mesh, with the empty bands raised by HSE06's shift. Tauc's line is fitted where α is 30,000 to 200,000 per cm, and no gap is given where it ends well below the cells' lowest transitions. The index is at 633 nm, from ε∞ in a finite field, with that spectrum's dispersion.", "check_against_measurements": {"summary": "Against measurements on dense films and bulk glasses of oxides and oxynitrides, this method's mean error, and its root-mean-square error in a change, were: density 1% low and 5% (45 cases); Young's modulus 18% low and 21% (29 cases); index 1% high and 3% (34 cases); dielectric constant κ 3% low and 37% (76 cases); Tauc gap 13% low and 23% (31 cases, and 1 with no value). Over amorphous materials of all sorts, they were 1% high and 2% for 50 bond lengths, and 1% high and 13% for 53 coordination numbers. No formation energy or thermal conductivity was compared.", "properties": {"density": {"bar": "met", "least_change_taken_as_resolved": "12%"}, "Young's modulus": {"bar": "missed, with an error in a change of 21% (23% among films), against a bar of 11% and 64% for predicting no change", "least_change_taken_as_resolved": "26%"}, "refractive index": {"bar": "missed, with an error in a change of 4.1% among films, against a bar of 3.5% and 19% for predicting no change", "least_change_taken_as_resolved": "7%"}, "dielectric constant κ": {"bar": "missed, with an error in a change of 37% (45% among films), against a bar of 15% and 90% for predicting no change", "least_change_taken_as_resolved": "57%"}, "Tauc gap": {"bar": "missed, with an error in a change of 23%, against a bar of 9% and 39% for predicting no change", "least_change_taken_as_resolved": "26%"}, "mean bond length": {"bar": "missed, with an error in a change of 2.7% among films, against a bar of 2% and 22% for predicting no change", "least_change_taken_as_resolved": "4%"}, "mean coordination number": {"bar": "missed, with an error in a change of 13% (15% among films), against a bar of 10% and 69% for predicting no change", "least_change_taken_as_resolved": "17%"}}}, "atoms_in_the_cell": {"Hf": 15, "O": 66, "Ti": 12, "Zr": 6}, "density_g_per_cm3": 6.751, "youngs_modulus_gpa": 133.513, "mean_coordination": 6.03, "mean_bond_length_angstrom": 2.057, "formation_energy_ev_per_atom": -3.544, "static_dielectric_constant": 23.749, "refractive_index": 2.208, "tauc_gap_ev": 4.395, "bulk_modulus_gpa": 116.024, "shear_modulus_gpa": 51.029, "electronic_dielectric_constant": 4.674, "hse06_gap_between_levels_at_gamma_ev": 4.509, "failures": [], "structure_from_the_learned_potential": {"cubic_cell_side_angstrom": 10.636, "positions_angstrom": {"Hf": [[8.258, 1.188, 0.782], [5.116, 5.162, 6.536], [0.61, 2.682, 5.052], [4.51, 7.238, 2.114], [7.21, 3.345, 9.101], [0.099, 4.472, 0.094], [5.422, 10.532, 5.984], [2.706, 9.155, 8.183], [2.094, 5.162, 7.606], [7.431, 7.676, 5.045], [3.462, 7.76, 4.978], [2.479, 4.358, 2.55], [10.571, 10.29, 9.195], [8.208, 0.553, 4.095], [0.487, 1.888, 1.833]], "O": [[7.39, 2.948, 0.522], [4.026, 9.927, 4.505], [9.575, 3.803, 5.31], [3.318, 0.093, 0.452], [3.733, 2.08, 9.224], [6.612, 7.293, 9.423], [1.724, 0.416, 2.743], [7.699, 10.228, 2.174], [3.765, 3.896, 7.369], [0.213, 5.783, 6.932], [0.332, 0.235, 0.543], [2.924, 6.351, 3.304], [5.198, 7.319, 4.039], [5.273, 4.033, 4.918], [7.244, 1.028, 5.989], [9.567, 9.66, 3.788], [3.622, 6.347, 0.322], [4.445, 4.104, 2.27], [1.739, 3.255, 1.061], [6.14, 0.693, 0.566], [4.118, 8.572, 6.72], [0.177, 3.619, 3.142], [6.803, 4.45, 7.458], [2.403, 2.868, 3.966], [9.238, 1.533, 2.526], [0.03, 6.517, 10.174], [6.584, 9.594, 7.523], [8.847, 4.74, 9.369], [6.625, 1.561, 3.337], [9.324, 8.306, 5.819], [2.199, 7.041, 8.661], [0.024, 6.261, 3.858], [4.451, 8.951, 9.294], [2.576, 8.183, 1.572], [9.812, 8.468, 8.798], [0.079, 8.347, 1.892], [8.606, 6.675, 7.682], [1.372, 3.274, 6.792], [9.946, 2.6, 0.315], [8.735, 0.47, 9.595], [7.098, 4.135, 2.994], [8.847, 5.214, 1.385], [3.219, 6.085, 6.034], [5.112, 9.1, 1.934], [8.709, 2.655, 7.766], [8.455, 8.32, 0.524], [4.595, 6.217, 8.325], [1.665, 0.332, 8.357], [4.287, 1.598, 5.58], [6.805, 9.588, 4.653], [9.733, 0.02, 7.266], [1.267, 5.749, 1.451], [6.136, 7.031, 6.472], [1.744, 0.815, 5.539], [9.945, 1.162, 5.007], [5.908, 4.502, 10.165], [1.534, 8.955, 10.014], [6.493, 1.524, 8.664], [8.145, 7.23, 3.197], [6.096, 6.327, 1.247], [1.63, 8.492, 4.32], [1.117, 8.719, 6.88], [4.099, 0.175, 7.62], [8.081, 5.698, 5.264], [4.347, 1.404, 2.784], [1.435, 4.469, 9.322]], "Ti": [[8.141, 0.909, 7.625], [1.144, 7.277, 2.903], [1.948, 9.922, 1.147], [5.701, 0.107, 2.226], [3.153, 0.914, 4.13], [10.226, 7.547, 7.192], [5.196, 6.128, 10.01], [8.874, 8.607, 2.226], [5.667, 8.108, 8.007], [1.801, 7.087, 10.488], [5.445, 3.108, 3.45], [7.093, 4.69, 1.292]], "Zr": [[2.993, 1.953, 7.376], [0.221, 9.928, 5.357], [9.141, 5.024, 3.622], [8.874, 4.741, 6.975], [4.776, 0.52, 9.624], [8.706, 6.953, 9.745]]}}, "structure_relaxed_by_dft": {"cubic_cell_side_angstrom": 10.61, "positions_angstrom": {"Hf": [[8.231, 1.143, 0.785], [5.126, 5.147, 6.552], [0.614, 2.685, 5.041], [4.508, 7.2, 2.101], [7.25, 3.316, 9.094], [0.096, 4.455, 0.091], [5.4, 10.523, 5.972], [2.686, 9.149, 8.167], [2.089, 5.183, 7.571], [7.328, 7.628, 4.967], [3.47, 7.756, 4.968], [2.476, 4.336, 2.526], [10.531, 10.254, 9.167], [8.191, 0.553, 4.093], [0.462, 1.872, 1.822]], "O": [[7.381, 2.916, 0.536], [4.023, 9.904, 4.486], [9.552, 3.794, 5.276], [3.299, 0.074, 0.456], [3.702, 2.085, 9.229], [6.59, 7.277, 9.413], [1.707, 0.411, 2.747], [7.674, 10.195, 2.187], [3.748, 3.901, 7.352], [0.207, 5.788, 6.908], [0.281, 0.204, 0.557], [2.941, 6.336, 3.306], [5.234, 7.295, 4.034], [5.275, 4.072, 4.899], [7.224, 1.031, 5.966], [9.562, 9.643, 3.761], [3.619, 6.309, 0.329], [4.447, 4.083, 2.261], [1.73, 3.23, 1.055], [6.123, 0.682, 0.584], [4.116, 8.575, 6.705], [0.197, 3.608, 3.118], [6.794, 4.43, 7.46], [2.423, 2.877, 3.969], [9.188, 1.553, 2.528], [0.015, 6.518, 10.179], [6.574, 9.603, 7.531], [8.879, 4.704, 9.325], [6.591, 1.548, 3.343], [9.255, 8.281, 5.766], [2.203, 7.045, 8.634], [0.05, 6.224, 3.858], [4.434, 8.95, 9.274], [2.577, 8.148, 1.565], [9.756, 8.445, 8.766], [0.1, 8.319, 1.879], [8.565, 6.647, 7.671], [1.354, 3.291, 6.784], [9.916, 2.573, 0.296], [8.698, 0.467, 9.555], [7.1, 4.113, 3.007], [8.819, 5.185, 1.356], [3.222, 6.098, 6.036], [5.1, 9.057, 1.929], [8.695, 2.63, 7.719], [8.447, 8.339, 0.507], [4.572, 6.216, 8.316], [1.645, 0.35, 8.344], [4.309, 1.616, 5.531], [6.777, 9.57, 4.643], [9.705, 0.006, 7.235], [1.271, 5.729, 1.451], [6.116, 7.019, 6.475], [1.757, 0.829, 5.536], [9.931, 1.163, 4.992], [5.926, 4.476, 10.131], [1.509, 8.931, 9.986], [6.469, 1.525, 8.646], [8.138, 7.2, 3.152], [6.089, 6.297, 1.249], [1.638, 8.475, 4.31], [1.096, 8.711, 6.876], [4.073, 0.2, 7.597], [8.053, 5.689, 5.245], [4.319, 1.395, 2.75], [1.466, 4.528, 9.323]], "Ti": [[8.105, 0.878, 7.603], [1.155, 7.244, 2.902], [1.923, 9.876, 1.145], [5.669, 0.095, 2.242], [3.142, 0.924, 4.118], [10.146, 7.542, 7.14], [5.189, 6.088, 9.984], [8.872, 8.592, 2.21], [5.662, 8.106, 8.001], [1.797, 7.044, 10.454], [5.432, 3.094, 3.464], [7.066, 4.65, 1.295]], "Zr": [[2.965, 1.964, 7.384], [0.233, 9.906, 5.333], [9.113, 5.008, 3.603], [8.863, 4.716, 6.95], [4.77, 0.53, 9.61], [8.681, 6.931, 9.723]]}}, "run_times": ["melt and quench on the learned potential PET-MAD-S 1.6 (with VASP's single points, to correct its pressure), 6 runs (99 to 102 atoms): 8,300 to 8,974 s each on 4 vCPUs (AMD EPYC).", "r²SCAN+rVV10 relaxation in VASP, 6 runs (99 to 102 atoms): 326 to 1,953 s each on 16 vCPUs (AMD EPYC, Intel Xeon).", "r²SCAN response to a field in VASP, 4 runs (99 to 102 atoms): 824 to 1,696 s each on 16 vCPUs (AMD EPYC, Intel Xeon).", "r²SCAN+rVV10 force constants in VASP, 4 runs (99 to 102 atoms): 749 to 1,368 s each on 16 vCPUs (AMD EPYC).", "r²SCAN+rVV10 elastic constants in VASP, 6 runs (99 to 102 atoms): 1,160 to 1,678 s each on 16 vCPUs (AMD EPYC, Intel Xeon).", "HSE06 levels in VASP, 4 runs (99 to 102 atoms): 119 to 344 s each on 16 vCPUs (AMD EPYC, Intel Xeon).", "r²SCAN optical spectrum in VASP, 4 runs (99 to 102 atoms): 683 to 1,109 s each on 16 vCPUs (AMD EPYC, Intel Xeon)."]}